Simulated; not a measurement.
{"formula": "Na3Tl3CaI8", "space_group": "R-3m", "property": "Bader charges", "method": {"name": "r²SCAN+rVV10, with Bader's analysis of the density", "program": "our DFT code", "known_error": "In our tests on over 100 crystals, our DFT code's and VASP's mean charges of an element differed by 0.01 e in the median, and by about 0.3 e at most, in perchlorates, where our DFT code's match a calculation with all the electrons."}, "notes": ["A Bader charge is not an oxidation state: in a salt it's usually smaller, and in an alloy it also counts how the atoms share the space.", "Our own script averages the atoms' charges, and gives any maximum of the density on a bond between two like atoms of a non-metal or metalloid to those atoms.", "The values leave out spin–orbit coupling.", "The remaining notes are on the crystal's structure and ground state.", "Without spin–orbit coupling, the gap in r²SCAN+rVV10 of a halide of Tl or Pb is typically about 10% too narrow.", "With spin–orbit coupling a gap in r²SCAN+rVV10 is usually too narrow, so it needn't be nearer the real one than the gap without."], "structure": {"cell": {"a": 9.181, "c": 24.168}, "sites": [["Na", "9d", 0.5, 0, 0.5], ["Tl", "9e", 0.5, 0, 0], ["Ca", "3b", 0, 0, 0.5], ["I", "6c", 0, 0, 0.2406], ["I", "18h", 0.1642, 0.8358, 0.5732]], "relaxed_in": "r²SCAN+rVV10", "starting_structure": "a calculated one from the Alexandria database"}, "values": {"mean_charges_e": {"Na": 0.87, "Tl": 0.6, "Ca": 1.53, "I": -0.74}, "mean_basin_volumes_Å3": {"Na": 10.2, "Tl": 33.6, "Ca": 14.8, "I": 53.3}}, "ground_state": {"method": "r²SCAN+rVV10", "program": "our DFT code", "energy_above_hull_meV_per_atom": 24, "magnetic_order": "none"}, "notes_on_the_results": {"notes": ["The basins leave out 3% of the cell, where the density is under 0.001 electrons per bohr³."]}, "run_times": {"this_property": ["Our DFT code, r²SCAN+rVV10 single point with Bader charges (15 atoms, 4×4×4 k-mesh): 75 s on 4 vCPUs (Intel Xeon)."]}}